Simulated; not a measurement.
{"formula": "LiSrBi", "space_group": "Pnma", "property": "lattice thermal conductivity", "of": {"temperature_K": 300}, "method": {"name": "the phonons' Boltzmann equation with three-phonon, four-phonon and isotope scattering, and wave-like tunnelling between branches, on forces from r²SCAN+rVV10", "program": "The DFT code, phono3py 4.13 and FourPhonon 1.3, with our own scripts for the force constants", "known_error": "In our test of r²SCAN near 300 K on 44 crystals that are bonded in three dimensions, it lay typically 13% above single crystals' measured values and 50% above polycrystals', and one in ten was off by a factor of 2."}, "notes": ["The crystal is taken as perfectly ordered, and any mixing of its elements on one kind of site, as in a solid solution, would usually lower the conductivity, and greatly if their masses differ widely.", "The conductivity is a mean over directions, for the perfect lattice as it is at 0 K, whether or not that survives to this temperature.", "The force constants were fitted to the forces in 118 randomly displaced supercells, with Born charges found by perturbation theory with r²SCAN.", "The strongest bonds set the cubic forces' share, which says little of a loosely held atom.", "The carriers' medians are weighted by the heat that each mode carries, and that of the free path needn't be the product of the other two. These medians follow whichever modes still carry the heat, so more scattering can raise them.", "Branches are counted from the lowest at each wavevector.", "The phonons' mesh has 637 wavevectors, and a listed mode's share of the heat is that of all its equivalent wavevectors together. The modes nearest Γ also stand for the longer waves that the mesh misses, so their shares, and those of the lowest frequencies, depend on the mesh. The four-phonon rates are sampled at random, so the lifetime and share of a mode that is scattered mostly that way can be far off.", "Tunnelling between branches is in the conductivity, and is left out of the shares of the heat and of the medians.", "Wavevectors q are in the reciprocal axes of the conventional cell.", "The vibrations are calculated without spin–orbit coupling, which can shift them with such heavy atoms.", "The remaining notes are on the crystal's structure and ground state.", "The ground state's two gaps alone don't show whether spin–orbit coupling has inverted the bands.", "Without spin–orbit coupling, the gap in r²SCAN+rVV10 of a compound of Pb, Bi or Po can be far wider than the real one, as it is in PbTe and Bi₂Te₃.", "With spin–orbit coupling a gap in r²SCAN+rVV10 is usually too narrow, unless the bands are inverted, so it needn't be nearer the real one than the gap without."], "caution": "The crystal's structure or ground state is in some doubt; see the notes after the results.", "values": {"conductivity_W_per_m_K": 2.6, "conductivity_by_axis_W_per_m_K": {"a": 2.7, "b": 3.3, "c": 2.0}, "isotopically_pure_conductivity_W_per_m_K": 2.7, "conductivity_in_100_nm_grains_W_per_m_K": 1.9, "conductivity_by_axis_within_one_100_nm_grain_W_per_m_K": {"a": 2.0, "b": 2.4, "c": 1.5}, "frequency_below_which_heat_is_carried_in_100_nm_grains_cm-1": {"50%": 51, "90%": 78}, "percent_of_heat_by_the_lowest_three_branches_in_100_nm_grains": 51, "lattice_thermal_diffusivity_mm2_per_s": 1.9, "isochoric_heat_capacity_MJ_per_m3_K": 1.37, "heat_carriers": {"median_free_path_nm": 26, "median_speed_km_per_s": 1.6, "median_lifetime_ps": 18, "percent_of_heat_capacity_that_carries_half_the_heat": 2.5}, "frequency_below_which_heat_is_carried_cm-1": {"50%": 45, "90%": 75}, "percent_of_heat_by_frequency_cm-1": {"0 to 20": 14, "20 to 30": 13, "30 to 40": 14, "40 to 50": 17, "50 to 60": 14, "60 to 70": 15, "70 to 80": 7, "80 to 90": 1, "90 to 100": 1, "over 100": 5}, "percent_of_heat_by_branch": {"1": 18, "2": 18, "3": 23, "4": 6, "5": 5, "6": 4, "7 to 36": 27}, "modes_that_carry_the_most_heat": [{"branch": 3, "at": "q = (1/7, 0, 0)", "equivalent_wavevectors": 2, "frequency_cm-1": 19, "speed_km_per_s": 3.2, "lifetime_ps": 87, "percent_of_heat": 2.7}, {"branch": 3, "at": "q = (0, 1/13, 0)", "equivalent_wavevectors": 2, "frequency_cm-1": 18, "speed_km_per_s": 3.5, "lifetime_ps": 72, "percent_of_heat": 2.1}, {"branch": 3, "at": "q = (0, 1/13, 1/7)", "equivalent_wavevectors": 4, "frequency_cm-1": 27, "speed_km_per_s": 3.4, "lifetime_ps": 38, "percent_of_heat": 2.0}, {"branch": 3, "at": "q = (1/7, 1/13, 1/7)", "equivalent_wavevectors": 8, "frequency_cm-1": 33, "speed_km_per_s": 3.2, "lifetime_ps": 20, "percent_of_heat": 1.7}, {"branch": 1, "at": "q = (1/7, 1/13, 0)", "equivalent_wavevectors": 4, "frequency_cm-1": 16, "speed_km_per_s": 2.0, "lifetime_ps": 78, "percent_of_heat": 1.5}, {"branch": 2, "at": "q = (1/7, 1/13, 1/7)", "equivalent_wavevectors": 8, "frequency_cm-1": 20, "speed_km_per_s": 2.0, "lifetime_ps": 35, "percent_of_heat": 1.2}, {"branch": 3, "at": "q = (1/7, 2/13, 1/7)", "equivalent_wavevectors": 8, "frequency_cm-1": 45, "speed_km_per_s": 3.0, "lifetime_ps": 19, "percent_of_heat": 1.2}, {"branch": 3, "at": "q = (0, 2/13, 1/7)", "equivalent_wavevectors": 4, "frequency_cm-1": 42, "speed_km_per_s": 3.2, "lifetime_ps": 30, "percent_of_heat": 1.1}], "heat_capacity_weighted_anharmonic_linewidth_percent_of_frequency": 2.1, "cubic_forces_at_classical_thermal_displacements_percent_of_harmonic": 19, "four_phonon_percent_of_heat_carrying_phonons_scattering": 17, "tunnelling_percent_of_conductivity": 3}, "structure": {"cell": {"a": 8.148, "b": 4.894, "c": 8.594}, "sites": [["Li", "4c", 0.1589, 0.25, 0.0753], ["Sr", "4c", 0.0038, 0.25, 0.7077], ["Bi", "4c", 0.276, 0.25, 0.4062]], "relaxed_in": "r²SCAN+rVV10", "starting_structure": "a calculated one from the Materials Project"}, "ground_state": {"method": "r²SCAN+rVV10", "program": "dft", "energy_above_hull_meV_per_atom": 0, "magnetic_order": "none"}, "notes_on_the_results": {"notes": ["The conductivity would be 25% higher without four-phonon scattering, and unchanged in the relaxation-time approximation.", "Our own correction for the longest sound waves, which phono3py's mesh samples poorly, gives 8% of the conductivity.", "The grains' walls are taken to scatter every phonon. The conductivity in grains includes 0.07 W/(m K) of tunnelling, which was calculated again with the walls' scattering added to the modes' widths. The values by axis within one grain include tunnelling.", "By the fitted force constants, the lowest optical mode at Γ is 51 cm⁻¹, moving the atoms mostly along c, with 80% of its kinetic energy on Bi and 18% on Sr; and the lowest mode of the waves that double the cell, at q = (0, 0, 1/2), is 37 cm⁻¹, moving the atoms mostly along a, with 71% of its kinetic energy on Bi and 27% on Sr. Under 40 cm⁻¹ the fit can be off by tens of cm⁻¹, and can hide a weak instability. A mode can be low because its atoms are heavy, so these shares needn't show which atom is held most loosely.", "A separate calculation of its harmonic spectrum, by frozen waves, found no imaginary mode at its own wavevectors.", "The remaining notes are on the crystal's structure and ground state.", "Only estimates put some other structures of this formula higher, so one may still be lower. They rest partly on a stored DFT result in the DFT code's r²SCAN, shifted by a fit to the scale of the DFT code's r²SCAN+rVV10, and partly on a structure that a learned potential relaxed, and DFT didn't."]}, "run_times": {"this_property": ["Drawing of randomly displaced supercells: 1 s on 4 vCPUs (Intel Xeon).", "r²SCAN+rVV10 single point, 122 runs: from 8 s (36 atoms, 2×2×2 k-mesh) to 29 s (60 atoms, 2×2×2 k-mesh) on 16 vCPUs (AMD EPYC), summing to 29 min.", "r²SCAN DFPT permittivity and Born charges with their ground state (12 atoms, 72 k-points, 270-point k-mesh for the density and further k-points of its own for the field's response): 76 s on 16 vCPUs (AMD EPYC).", "phono3py and FourPhonon, phonon Boltzmann transport with three-phonon scattering and randomly sampled four-phonon processes, after a fit of force constants to given forces (12 atoms, 637 three-phonon q-points): 2.3 min on 16 vCPUs (AMD EPYC).", "Together these used 8.6 vCPU-hours."]}}